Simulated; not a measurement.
{"formula": "PbUO4", "space_group": "C2/c", "property": "refractive index and optical absorption", "method": {"name": "r²SCAN by independent particles, moved to HSE06's gap, without excitons, local fields, phonons or spin–orbit coupling", "program": "dft", "known_error": "In our tests on 54 crystals with direct gaps over 1.2 eV, it missed the refractive index measured below the gap by 3% on average, while Abbe numbers were about a quarter too high, and absorption near the edge was often only half the measured."}, "notes": ["With an empty 5f shell, the real absorption can begin far under HSE06's gap. UO₃'s begins about 1 eV under it (Wei et al., Chem. Sci. 16, 6744, 2025), and uranyl salts absorb from 2.5 eV (Skrodzki et al., Sci. Rep. 8, 11629, 2018), though our HSE06 gives UO₂F₂ a gap of 5.0 eV. If p, d or f levels of Pb and uranium form a band edge, spin–orbit coupling mixes them, which can brighten a weak or forbidden transition, though not one that parity forbids, and can shrink the spread between polarisations. r²SCAN misplaces the f levels of uranium, so the transitions from or to them are unreliable.", "The onsets share the error of HSE06's gap. In our three tests on gaps that end in an empty f level, HSE06 without spin–orbit coupling lay 0 to 1.1 eV above the measured optical gap.", "Coordinates of k are in the reciprocal axes of the conventional cell.", "The remaining notes are on the crystal's structure and ground state.", "Where empty 5f levels set the gap, that in r²SCAN can be far narrower than a hybrid functional's, and we haven't tested it against measurement.", "With spin–orbit coupling a gap in r²SCAN is usually too narrow, so it needn't be nearer the real one than the gap without."], "caution": "Some of these results are doubtful; see the notes after them.", "values": {"refractive_index_at_long_wavelengths": 2.2, "electronic_permittivity": 4.85, "refractive_index_at_589_nm": 2.28, "refractive_index_at_589_nm_by_polarisation": {"at 34° from c": 2.19, "along b": 2.28, "at 20° from a": 2.36}, "birefringence_at_long_wavelengths": 0.156, "birefringence_at_589_nm": 0.163, "abbe_number": 22, "onset_of_direct_absorption_at_1_per_μm_eV": 3.92, "onset_above_band_gap_eV": 0.24, "onset_of_direct_absorption_at_10_per_μm_eV": 4.34, "direct_absorption_at_589_nm_per_μm": 0, "efficiency_of_an_ideal_solar_cell_0.5_μm_thick_by_direct_absorption_percent": 0.2}, "structure": {"cell": {"a": 12.541, "b": 5.339, "c": 5.986, "beta": 104.33}, "sites": [["Pb", "4e", 0, 0.2322, 0.25], ["U", "4c", 0.25, 0.25, 0], ["O", "8f", 0.1033, 0.0868, 0.9599], ["O", "8f", 0.192, 0.5197, 0.1824]], "relaxed_in": "r²SCAN", "starting_structure": "a guess, made by putting other elements into another crystal's structure, and relaxing or resizing it with learned potentials"}, "ground_state": {"method": "r²SCAN", "program": "dft", "energy_above_hull_meV_per_atom": 0, "magnetic_order": "none"}, "notes_on_the_results": {"notes": ["Every transition is moved up by 1.46 eV, which makes the least direct gap 3.68 eV, as in HSE06. That is also its band gap.", "The transition across r²SCAN's least direct gap, at the zone-boundary point k = (0.5, 0.5, −0.5), is forbidden or nearly so: its Kane energy 2|p|²/m is under 0.01 eV. The first transition at that point whose mean Kane energy is 1 eV or more lies 2.82 eV higher.", "Some polarisation reaches 1 per μm at 3.85 eV, and at 4.10 eV all of them do, a spread of 0.24 eV. The first polarisation lies along b and the last along b, 0° apart. In between, the strongest absorption falls back to 1.6 per μm, at 4.08 eV.", "Up to 11 eV, the mean ε₂, smoothed by 0.1 eV, has peaks of 4.1 at 4.7 eV and 7.2 at 8.4 eV.", "Spin–orbit coupling, which is left out, narrows the least direct gap by 0.35 eV, and may move the onsets by as much."]}, "run_times": {"this_property": ["HSE06 single point with band energies (12 atoms, 48 k-points, bands at 6 k-points): 2.3 min on 16 vCPUs (Intel Xeon).", "r²SCAN single point with independent-particle optics (12 atoms, 100 k-points, 117 bands, k·p interpolation between the k-points): 66 s on 4 vCPUs (Intel Xeon).", "r²SCAN single point with independent-particle optics (12 atoms, 100 k-points, 1 k-point for the optics, 43 empty bands): 18 s on 4 vCPUs (Intel Xeon).", "Together these used 42 vCPU-minutes."]}}